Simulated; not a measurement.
{"formula": "La5Ir2Au", "space_group": "I4/mcm", "property": "barrier to an atom's migration", "of": {"atom": "La", "mechanism": "interstitial", "path": "the easiest"}, "method": {"name": "r²SCAN in a supercell, on paths from nudged elastic bands in the learned potential PET-OMat", "program": "The DFT code, with UPET 0.3.1 and ASE 3.30 for the paths", "known_error": ""}, "notes": ["The barrier is the least energy, above the lowest form of one isolated interstitial, at which the hops that were found join into an endless path. The energy to make the interstitial, its binding to other defects, and zero-point motion are left out.", "The supercell has 64 atoms and repeats every 11.3 Å, with the crystal's lattice held. The interstitial is neutral, since the crystal is a metal.", "The potential's own figures and the hops' lengths come from structures that the learned potential PET-OMat relaxed and DFT didn't. The potential was trained on PBE.", "The limiting hop is that of DFT's path, and needn't be the one that sets the potential's own barrier.", "PET-OMat takes no spins as input, and learned mostly from parallel ones.", "An element's sites are numbered in the order in which the structure lists them.", "The search follows a limited number of forms and hops, and can miss a lower path.", "Fixed settings of the search for hops, unless a run says otherwise: BFGS relaxes the defect's forms to 0.015 eV/Å or for 150 steps, whichever comes first. Each hop is first relaxed halfway along, in up to 5 of the roomiest ways past the atoms in between. Only hops that may bear on a barrier, and a few more, get a band, by one of those ways. Another way gets one only if its middle lies below that band's top, so a lower way can be missed. A band starts with 5 to 9 images between its ends, and has springs of 1 eV/Å² and the improved tangent. FIRE moves it to 0.3 eV/Å or for 25 steps, and then, with its top image climbing and looser limits for the others, to 0.04 eV/Å or for 80 steps. A band that passes a resting place is split there. A top image that hasn't settled is then moved on its own, by BFGS. A hop is given up if its ends relax to other places, if over 0.12 eV/Å is left on its top image, or if an atom jumps over 2.2 Å between images. In a larger cell BFGS relaxes each form and saddle to 0.01 eV/Å or for 110 steps, with a saddle kept from moving along its unstable mode, or along its band if none is found. It counts as lost there if its fastest atom's distance to one of its 4 nearest neighbours changes by over 0.3 Å. Any band still running 120 minutes into the search is stopped, and so is any relaxation at 180 minutes.", "Fixed settings of the denser bands in PET-OMat: up to 12 hops that still have no saddle, and may decide the easiest path or the barrier that was asked for, get such bands from two starts, and keep the lower. Those have 7 to 35 images between their ends, whatever number the run has set, and springs of 5 eV/Å². FIRE moves them whole for up to 250 steps, and only then do their top images climb, by BFGS. They are given up 220 minutes into the search, and in this potential the search's other two limits on time are 180 minutes longer than usual.", "Fixed settings of DFT's correction of a hop: it takes up to 10 quasi-Newton steps, which start from the potential's force constants and move no atom over 0.2 Å. They end once the next is predicted to change the energy by under 0.02 eV, or 0.06 after the last that is allowed, and that change is added. A saddle whose first forces reach 0.15 eV/Å (rms) is also tested by a step off it, if any step is left.", "The values leave out spin–orbit coupling."], "caution": "Some of these results are doubtful; see the notes after them.", "values": {"barrier_eV": 0.24, "path_crosses_the_crystal": "in the ab plane", "hops_calculated_in_DFT": [{"between": "form A and form A", "length_Å": 2.72, "direction": "along ⟨201⟩", "saddle_above_the_lowest_form_eV": 0.13}, {"between": "form A and form A", "length_Å": 3.33, "saddle_above_the_lowest_form_eV": 0.24}, {"between": "form A and form A", "atoms_move_by_Å": [2.47, 2.4], "saddle_above_the_lowest_form_eV": 0.35}], "neighbours_of_the_moving_atom": {"at_the_limiting_saddle": "2 La at 2.90 Å and 2 Au at 3.05 Å", "nearest_other_atom_there": "Ir at 3.42 Å"}, "by_the_learned_potential_alone": {"barrier_without_size_correction_eV": 0.4, "energies_along_the_limiting_hop_without_size_correction_eV": [0.0, 0.17, 0.43, 0.48, 0.44, 0.18, 0.01], "limiting_hop_bows_by_Å": 0.2}}, "structure": {"cell": {"a": 8.005, "c": 14.042}, "sites": [["La", "4c", 0, 0, 0], ["La", "16l", 0.1643, 0.6643, 0.1342], ["Ir", "8h", 0.3637, 0.8637, 0], ["Au", "4a", 0, 0, 0.25]], "relaxed_in": "r²SCAN", "starting_structure": "a calculated one from the Alexandria database"}, "ground_state": {"method": "r²SCAN", "program": "dft", "energy_above_hull_meV_per_atom": 19, "magnetic_order": "ferromagnetic", "kind_of_order_is_decided_in_this_method": false}, "notes_on_the_results": {"notes": ["In PET-OMat the perfect supercell is slightly unstable: relaxed from small random shifts, its atoms end up to 0.28 Å from their sites, and its energy falls by 0.8 meV per atom, or 0.05 eV in all. The hops are those of the distorted supercell, with one of each kind standing for the rest.", "As the potential relaxes it in this supercell, without DFT, the interstitial can rest in several forms. Form A is at (0.13, 0.37, 0.19), with 1 Ir at 2.78 Å, 4 La at 3.00 to 3.08 Å and 2 Au at 3.18 to 3.27 Å. Form B, which is 0.45 eV higher, is a pair of La atoms 2.79 Å apart, in place of one on a site of La1.", "The barrier isn't corrected for the strain between the defect and its periodic copies, which is often worth 0.1 eV. The potential's correction, from a cell of 256 atoms (21.3 Å), wasn't applied, since the potential misses r²SCAN's energy for a form or saddle here by over 0.2 eV. The potential's own barrier is about the same in both cells, at 0.40 and 0.38 eV.", "The supercell's net moment is 2.1 μB with the interstitial at rest, and 1.3 at the saddle. Each was started from one pattern of spins, and other states of the spins or orbitals, which weren't searched, could shift the barrier.", "On the potential's interstitial and saddle, r²SCAN found forces of 0.11 eV/Å (rms). Relaxing them in r²SCAN moved atoms by up to 0.23 Å. That took 1 step for the interstitial and 2 steps for the saddle.", "Of 23 candidate hops, the potential has a finished band for 19. The search dropped 2 of the 23 beforehand, for lying over about 5 eV halfway or for sliding to another resting place. With no correction for the cell's size, it has the limiting hop's top at 0.48 eV. The lowest hops that this calculation left to the potential are one from form A to form A, of 2.88 Å in the ab plane, with its top at 0.32 eV; one from form B to form B, in which the interstitial only turns in place, 2 atoms moving by 1.25 and 1.24 Å, at 0.59 eV; one from form A to form B, in which 3 atoms move together, by 2.52, 2.50 and 1.30 Å, at 0.60 eV. Those with no finished band include one from form A to form B, in which 2 atoms move, by 3.46 and 1.30 Å, whose roughly relaxed middle lies at 0.61 eV.", "No barrier is given for all three directions, since the search in the learned potential failed to reach the saddle of a hop that may decide the barrier.", "In the supercell the potential has 0.48 eV for the saddle that limits its own easiest path, and on the same structures, with no atom moved, a second potential, MACE-MPA-0, has 0.63 eV.", "The remaining notes are on the crystal's structure and ground state.", "The magnetic order is undecided, since a rougher run with opposed spins, which are slight within the atomic spheres, ended near or below parallel spins and wasn't followed up. DFT often gives a metal weak moments that the real one lacks, so this one's may not be real."]}, "run_times": {"this_property": ["The learned potential PET-OMat, relaxations and nudged elastic bands for an interstitial's hops, then single points of the smaller cell in MACE-MPA-0 (65 atoms, at least 19 paths, minima and saddles relaxed again with 257 atoms): 17 min on 16 vCPUs (AMD EPYC).", "The learned potential PET-OMat, finite-difference Hessian to precondition DFT's steps, 4 runs (65 atoms): 37 to 45 s each on 4 vCPUs (AMD EPYC), summing to 2.6 min.", "r²SCAN single point, 13 runs (65 atoms, 36 k-points, spin-polarised): 19 to 56 min each on 16 vCPUs, summing to 7.5 h.", "Together these used 125 vCPU-hours."]}}